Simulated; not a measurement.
{"property": "how strain changes a hop's barrier", "host": "4H-SiC", "formula": "SiC", "defect": "P on a site of Si paired with a vacancy of Si", "symbol": "P_Si–v_Si", "method": "Plane-wave PAW DFT, in a supercell of 160 sites with one k-point away from Γ, Gaussian smearing of 0.01 eV and no symmetry, at 0 K and without vibrations, dispersion or spin–orbit coupling. The starts are the lowest form and the highest saddle of the lowest path for long-range travel that a search with elastic bands had found in r²SCAN, without strain and with an older build. That path keeps the vacancy within 4.4 Å of the guest. r²SCAN relaxed the atoms to 0.005 eV/Å without strain, and to 0.01 at each strain of the series. The saddle, to twice those forces, came from a minimum-mode search that tested its curvature and order once but not its ends, and was mostly followed by relaxations across that mode and our own Newton steps along it. HSE06 and PBEsol each moved the atoms again, without strain. Each method has its own lattice and elastic constants, and its cutoff's middle is 450 eV in r²SCAN, 390 eV in HSE06 and 390 eV in PBEsol. Each relaxed cell was searched for lower electronic states, with an open shell's net spin held. A strained one starts from the unstrained structure and magnetic order, so another form may come lower under strain. Dipoles come from the stress less the perfect supercell's, averaged over the defect's own symmetry. Charged formation energies have Kumagai and Oba's correction, with r²SCAN's static permittivity and its slope in the strain. Their dipoles take the band edge's own slope, in place of the program's estimated offset. A barrier is a plain difference of energies.", "known_error": "This kind missed its check against measurements. The main methods missed five measured migration volumes, all small, by 93% of their mean size on average. Only one was in a host with a gap, germanium, where r²SCAN has the right sign but over twice the size. No saddle's anisotropy was checked. A migration volume can depend on the supercell's size, mostly in oxides and Ge. In r²SCAN a larger supercell changed 13 of 77 migration volumes by over 10% and 0.5 Å³, with a median of 19% among those. Ten of them were among the 32 in oxides, and two among the five in Ge.", "definitions": "Strain and stress are positive in tension. The conventional cell's a lies along x and its b in the plane of x and y, and tensors are listed as xx, yy, zz, yz, xz and xy. The elastic dipole is minus the formation energy's slope in the strain, with the atoms' chemical potentials fixed. The relaxation volume is that energy's slope in the pressure, where 1 Å³ is 6.24 meV/GPa. It's the crystal's change of volume at a fixed number of sites. An atom's listed neighbours are only its nearest, and may leave out bonds that are over about a tenth longer. So these volumes and the series leave out the new site that a vacancy's atom may take elsewhere, which its formation volume and enthalpy would include. A charged defect's values depend on where its electrons go, and have the Fermi level tied to the valence band's top unless they name the conduction band. Where a strain splits either edge, dipoles and slopes take its mean. The barrier is the saddle's energy over the lowest form's, which needn't lie beside it, and leaves out the defect's formation. The migration dipole is the saddle's less the mean over the lowest form's orientations, and a positive migration volume means that pressure raises the barrier. Under biaxial strain the crystal is a film on the named plane with a free face, and under uniaxial stress a bar along the named direction with free sides, both by linear elasticity. Slopes are for the printed orientation under each equivalent plane or direction. The series takes at each sign the one that lowers the energy most, as if the defect could turn, and does so for the form and the saddle separately, so it gives the easiest copy of this hop, which needn't be enough for long-range travel. The barrier's slopes hold only while a strain splits the lowest form's orientations by less than kT.", "notes": ["Another form lay within 0.15 eV of the lowest, and could fall below it under strain.", "This charge needn't be the stable one at a given Fermi level.", "Without strain, one such path runs only within one plane, or any equivalent one, and the search found none as low that spreads further.", "All the methods share a supercell and k-point that needn't have the host's symmetry. Where an unpaired electron has nearly equal orbitals to choose from, that can pick one or turn the dipole."], "host_crystal": {"space_group": "P6_3mc", "a_b_c_Å": {"r²SCAN": [3.078, 3.078, 10.077], "HSE06": [3.073, 3.073, 10.056], "PBEsol": [3.078, 3.078, 10.075]}, "volume_per_atom_Å3": {"r²SCAN": 10.33, "HSE06": 10.28, "PBEsol": 10.33}, "bulk_modulus_GPa": {"r²SCAN": 227, "HSE06": 233, "PBEsol": 222}, "elastic_constants_in_r²SCAN_GPa": {"C11": 524, "C12": 108, "C13": 51, "C33": 573, "C44": 172, "C66": 208}, "band_gap_eV": {"r²SCAN": 2.61, "HSE06": 3.15, "PBEsol": 2.12}, "gap_under_pressure_meV_per_GPa": {"r²SCAN": 2.2, "HSE06": 2.4, "PBEsol": 1.1}}, "lowest_form": {"charge": -2, "net_spin_μB": 1, "structure_in_r²SCAN": {"point_group_within_0.04_Å": "1", "in_words": "One P has 4 C at 1.70 to 1.85 Å, and lies on a site of Si, which in the perfect crystal has 4 neighbours at a mean 1.89 Å. A site of Si, which in the perfect crystal has 4 neighbours at a mean 1.89 Å, is empty, with 4 C at 2.04 to 2.10 Å from its middle. The largest moments, in μB, are 0.52 on C.", "nearest_atoms_Å": ["P -1.53 0.02 -0.01", "C -0.23 0.91 -0.66", "C -1.56 -0.02 1.83", "C -1.56 -1.73 -0.60", "C -3.09 0.83 -0.58", "C 1.53 -0.03 2.05", "C 3.22 0.94 -0.69", "C 1.54 -1.98 -0.68"]}, "Bader_charges_and_volumes_in_r²SCAN": "P +2.63 e and 6.2 Å³; the perfect host's C -2.89 e and 16.4 Å³; the perfect host's Si +2.89 e and 4.2 Å³", "elastic_dipole_eV": {"r²SCAN": [2.8, -4.9, 7.1, 0.2, 0.2, -0.7], "HSE06": [3.1, -4.4, 7.0, 0.2, 0.2, -0.4], "PBEsol": [1.4, -5.7, 6.9, 0.9, 0.1, -1.8]}, "relaxation_volume_Å3": {"r²SCAN": 1.2, "HSE06": 1.3, "PBEsol": 0.6}, "relaxation_volume_with_the_Fermi_level_at_the_conduction_band_Å3": {"r²SCAN": 0.5, "HSE06": 0.6, "PBEsol": 0.3}}, "saddle": {"charge": -2, "net_spin_μB": 1, "structure_in_r²SCAN": {"point_group_within_0.04_Å": "1", "in_words": "One P lies between the sites, with 1 C at 1.69 Å. A site of Si, which in the perfect crystal has 4 neighbours at a mean 1.89 Å, is empty, with 4 C at 1.94 to 2.00 Å from its middle. A site of Si, which in the perfect crystal has 4 neighbours at a mean 1.89 Å, is empty, with 4 C at 1.94 to 2.01 Å from its middle. The largest moments, in μB, are 0.26 on C, 0.22 on C and 0.20 on C.", "nearest_atoms_Å": ["P 0.01 -0.22 0.21", "C -0.03 1.13 -0.81", "C 1.39 0.08 1.83", "C -1.40 0.07 1.83", "C 1.42 -1.74 -0.73", "C -1.43 -1.75 -0.73", "C -3.16 1.06 -0.78", "C 3.16 1.07 -0.78"]}, "Bader_charges_and_volumes_in_r²SCAN": "P +1.49 e and 10.0 Å³", "elastic_dipole_eV": {"r²SCAN": [-13.5, 7.7, 8.5, -4.1, 0.0, 0.5], "HSE06": [-16.3, 6.5, 6.1, -5.1, -0.1, 0.5], "PBEsol": [-15.2, 5.2, 6.8, -3.9, 0.0, 0.4]}, "relaxation_volume_Å3": {"r²SCAN": 0.7, "HSE06": -0.8, "PBEsol": -0.7}, "relaxation_volume_with_the_Fermi_level_at_the_conduction_band_Å3": {"r²SCAN": -0.1, "HSE06": -1.6, "PBEsol": -1.1}}, "hop": {"largest_moves_between_its_ends": "P by (3.0, 0.0, 0.0) Å", "barrier_eV": {"r²SCAN": 3.42, "HSE06": 3.61, "PBEsol": 3.0}, "migration_dipole_eV": {"r²SCAN": [-12.5, 8.7, 1.5, -4.1, 0.0, 0.5], "HSE06": [-15.7, 7.2, -0.8, -5.1, -0.1, 0.5], "PBEsol": [-13.0, 7.4, -0.1, -3.9, 0.0, 0.4]}, "migration_volume_Å3": {"r²SCAN": -0.5, "HSE06": -2.1, "PBEsol": -1.4}, "slopes_of_the_barrier": {"meV_per_%_of_biaxial_strain": {"(0 0 1)": {"r²SCAN": 40, "HSE06": 84, "PBEsol": 56}}, "meV_per_%_of_strain_under_uniaxial_stress": {"[1 0 0]": {"r²SCAN": 143, "HSE06": 171, "PBEsol": 147}, "[1 1 0]": {"r²SCAN": -52, "HSE06": -41, "PBEsol": -45}, "[0 1 0]": {"r²SCAN": -43, "HSE06": -31, "PBEsol": -36}}}, "classical_rates_with_an_assumed_prefactor_of_1e13_per_s": {"at_400_°C": {"log10_of_hops_per_s": {"r²SCAN": -12.6, "HSE06": -14.0, "PBEsol": -9.4}, "factor_at_1_GPa_of_pressure": {"r²SCAN": 1.1, "HSE06": 1.3, "PBEsol": 1.2}, "range_of_the_methods_in_decades": 4.6}, "at_1000_°C": {"log10_of_hops_per_s": {"r²SCAN": -0.5, "HSE06": -1.3, "PBEsol": 1.1}, "factor_at_1_GPa_of_pressure": {"r²SCAN": 1.0, "HSE06": 1.1, "PBEsol": 1.1}, "range_of_the_methods_in_decades": 2.4}}}, "agreement_of_the_methods": "Each of the defect's volumes and slopes has 3 methods. Of the 8 that aren't close to zero, they differ on the sign of 1 (the volume of the saddle), and their range is a median 52% of the largest size.", "series_in_r²SCAN": {"hydrostatic_pressure": {"volume_change_%": [-1.5, 0.0, 1.5], "pressure_GPa": [3.51, 0.0, -3.3], "lowest_form": {"mean_distance_from_P_to_its_4_nearest_C_Å": [1.8, 1.809, 1.818], "mean_distance_from_an_empty_site_of_Si_to_its_neighbours_Å": [2.045, 2.071, 2.097]}, "saddle": {"mean_distance_from_P_to_its_1_nearest_C_Å": [1.69, 1.692, 1.692], "mean_distance_from_an_empty_site_of_Si_to_its_neighbours_Å": [1.948, 1.97, 1.993]}, "barrier_eV": [3.4, 3.417, 3.423]}, "biaxial_strain_on_(0 0 1)": {"strain_%": [-2.0, -1.0, 0.0, 1.0, 2.0], "stress_GPa": [-13.58, -6.51, 0.0, 5.98, 11.45], "volume_change_per_unit_strain": 1.82, "lowest_form": {"mean_distance_from_P_to_its_4_nearest_C_Å": [1.79, 1.8, 1.809, 1.818, 1.827], "mean_distance_from_an_empty_site_of_Si_to_its_neighbours_Å": [2.002, 2.037, 2.071, 2.106, 2.141]}, "saddle": {"mean_distance_from_P_to_its_1_nearest_C_Å": [1.687, 1.69, 1.692, 1.692, 1.69], "mean_distance_from_an_empty_site_of_Si_to_its_neighbours_Å": [1.915, 1.942, 1.97, 2.0, 2.032]}, "barrier_eV": [3.303, 3.367, 3.417, 3.446, 3.452]}, "uniaxial_stress_along_[1 0 0]_unless_another_is_named": {"strain_%": [-1.0, 0.0, 1.0], "stress_GPa": [-5.12, 0.0, 4.86], "volume_change_per_unit_strain": 0.73, "lowest_form": {"direction": ["[1 1 0]", null, "[1 0 0]"], "mean_distance_from_P_to_its_4_nearest_C_Å": [1.805, 1.809, 1.811], "mean_distance_from_an_empty_site_of_Si_to_its_neighbours_Å": [2.056, 2.071, 2.084]}, "saddle": {"direction": ["[1 0 0]", null, "[1 1 0]"], "mean_distance_from_P_to_its_1_nearest_C_Å": [1.696, 1.692, 1.694], "mean_distance_from_an_empty_site_of_Si_to_its_neighbours_Å": [1.957, 1.97, 1.981]}, "barrier_eV": [3.303, 3.417, 3.407]}}, "run_times": ["r²SCAN relaxation and search for lower states of the perfect supercell, in the DFT code (160 atoms): 68 s on 8 vCPUs (AMD EPYC).", "r²SCAN relaxation and search for lower states, in the DFT code (159 atoms): 349 s on 8 vCPUs (AMD EPYC).", "r²SCAN relaxations and searches for lower states under strain of the perfect supercell, in the DFT code, 4 runs (160 atoms): 89 to 167 s each on 8 vCPUs (AMD EPYC).", "r²SCAN relaxations and searches for lower states under strain, in the DFT code (159 atoms): 1,079 s on 8 vCPUs (AMD EPYC).", "r²SCAN saddle search and search for lower states, in the DFT code (159 atoms): 921 s on 8 vCPUs (AMD EPYC).", "r²SCAN saddle searches and searches for lower states under strain, in the DFT code (159 atoms): 1,622 s on 8 vCPUs (AMD EPYC).", "HSE06 relaxation and search for lower states of the perfect supercell, in the DFT code (160 atoms): 23 s on one H100.", "HSE06 relaxation and search for lower states, in the DFT code (159 atoms): 20 s on one H200.", "HSE06 saddle search and search for lower states, in the DFT code (159 atoms): 60 s on one H200.", "PBEsol relaxation and search for lower states of the perfect supercell, in the DFT code (160 atoms): 33 s on 8 vCPUs (AMD EPYC).", "PBEsol relaxation and search for lower states, in the DFT code (159 atoms): 92 s on 8 vCPUs (AMD EPYC).", "PBEsol saddle search and search for lower states, in the DFT code (159 atoms): 92 s on 8 vCPUs (AMD EPYC)."]}